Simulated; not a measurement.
{"formula": "CoAl", "space_group": "Pm-3m", "property": "relaxed structure and ground state", "method": {"name": "optB86b-vdW", "program": "VASP 6.6.1", "in_general": "The crystal is relaxed with density functional theory in VASP, a plane-wave PAW code, using optB86b-vdW, a nonlocal van der Waals functional, with spin. DFT starts from a learned potential's guess (PET-MAD or PET-OMat) where that lies near the starting structure, and from the starting structure too where the guess goes far. A few collinear magnetic orders are tried wherever a moment survives, and the relaxation keeps the starting symmetry unless such an order lowers it. All this is at 0 K, for perfectly ordered crystals, without zero-point energy, spin–orbit coupling or a Hubbard U. VASP gives the energies, forces and stresses, and our own optimiser moves the atoms and the cell, with the stress corrected for the finite cutoff."}, "structure": {"cell": {"a": 2.836}, "sites": [["Co", "1a", 0, 0, 0], ["Al", "1b", 0.5, 0.5, 0.5]], "relaxed_in": "optB86b-vdW", "starting_structure": "a calculated one from the Open Quantum Materials Database", "before_relaxation": {"space_group": "Pm-3m", "cell": {"a": 2.82}, "sites": [["Co", "1a", 0, 0, 0], ["Al", "1b", 0.5, 0.5, 0.5]]}}, "values": {"volume_Å3_per_atom": 11.41, "density_g_per_cm3": 6.25, "formation_energy_eV_per_atom": -0.604, "band_gap_eV": 0.0, "magnetic_order": "none"}, "notes_on_the_results": {"notes": ["Relaxed CoAl: space group Pm-3m, 2 atoms in the primitive cell, 11.41 Å³ per atom, 6.25 g/cm³", "Neighbours: Co has 8 Al at 2.46 Å and 6 Co at 2.84 Å. Al has 8 Co at 2.46 Å and 6 Al at 2.84 Å.", "Formation energy: −0.604 eV per atom, from ferromagnetic hcp Co (space group P6_3/mmc) and fcc Al (space group Fm-3m).", "Magnetism: no moments. No lower state came from starting with parallel or opposed spins.", "Band gap (optB86b-vdW): none, so it is a metal. The density of states at the Fermi level, averaged over about 0.1 eV, is 0.37 per eV per atom."]}, "run_times": {"this_calculation": ["VASP, optB86b-vdW single point, 9 runs (light settings): from 7 s (2 atoms, 2,048 k-points) to 29 s (4 atoms, 1,024 k-points, spin-polarised) on 16 vCPUs, summing to 2.6 min.", "The learned potential PET-OMat, finite-difference Hessian to precondition DFT's relaxation, 2 runs (2 atoms): 9 to 10 s each on 4 vCPUs (AMD EPYC).", "VASP, optB86b-vdW relaxation, 2 runs (2 atoms, 3 steps): 26 s (2,048 k-points) and 32 s (4,394 k-points) on 16 vCPUs.", "VASP, optB86b-vdW single point with band energies (2 atoms, 2,048 k-points, bands at 176 k-points): 14 s on 16 vCPUs (AMD EPYC).", "Together these used 62 vCPU-minutes."]}}